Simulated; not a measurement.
{"formula": "Sc3Ir4In", "space_group": "R-3m", "property": "orbital make-up of the electronic states", "method": {"name": "r²SCAN, with Löwdin's projections of the states", "program": "our DFT code", "known_error": "In our tests on 61 crystals, our DFT code and VASP agreed within 0.05 eV on a centre and 1 point on a share nine times in ten, but another choice of orbitals often changes a share by 10 to 60% of itself, and typically moves a centre by 0.1 eV, or by 0.3 for an early metal's d and 0.7 for a metal's p."}, "notes": ["Our DFT code projects the states on free atoms' orbitals, made orthogonal by Löwdin's method, and our own script averages over energy, so counts and shares are approximate.", "A shell's centre is the mean energy of the middle 80% of its filled states, over all its element's atoms, and its marks are the means around their 10% and 90% points. Its count includes its share of the bonds, so a formally empty shell has one too.", "Energies are from the Fermi level, and states are counted down to −12 eV, or −17 for Sc 3d, In 5s and In 5p. A shell may have gaps between its marks, so its centre is a mean and needn't be a level. Weight in a distant band can pull a mark far out, and the centre too.", "Densities of states are of both spins, and are converged to about 5%, except beside narrow peaks and in dips. Those at the Fermi level are averaged over about 0.1 eV, so beside a steep edge they take in its tail.", "The rest of the states lies in shells that aren't named, such as most elements' outer s, or in no orbital, as between the atoms. Most metals' empty p shells aren't projected on, so their neighbours' counts and shares take in part of that weight.", "The d shell of Sc is wide enough to take in part of the neighbours' states, so its weight in the filled states and at the Fermi level can be too high.", "These states are calculated without spin–orbit coupling, which would split In 5p and Ir 5d."], "caution": "The crystal's structure or ground state is in some doubt; see the notes after the results.", "structure": {"cell": {"a": 4.536, "c": 22.265}, "sites": [["Sc", "3a", 0, 0, 0], ["Sc", "6c", 0, 0, 0.2481], ["Ir", "6c", 0, 0, 0.1225], ["Ir", "6c", 0, 0, 0.3733], ["In", "3b", 0, 0, 0.5]], "relaxed_in": "r²SCAN", "starting_structure": "a calculated one from the Alexandria database"}, "values": {"filled_shells": {"Sc 3d": {"electrons_per_atom": 1.9, "centre_eV": -2.92, "lower_mark_eV": -5.0, "upper_mark_eV": -0.8}, "Ir 5d": {"electrons_per_atom": 8.1, "centre_eV": -2.94, "lower_mark_eV": -4.5, "upper_mark_eV": -1.6}, "In 5s": {"electrons_per_atom": 1.1, "centre_eV": -6.96, "lower_mark_eV": -8.8, "upper_mark_eV": -1.9}, "In 5p": {"electrons_per_atom": 2.4, "centre_eV": -3.98, "lower_mark_eV": -6.2, "upper_mark_eV": -0.8}}, "states_at_the_fermi_level_per_eV_per_atom": 0.034, "mean_states_per_eV_per_atom_in_ranges_from_the_fermi_level": {"−1.5 to 0 eV": 0.41, "−0.3 to 0 eV": 0.16, "0 to 0.3 eV": 0.047, "0 to 1.5 eV": 0.49}, "shares_at_the_fermi_level_percent": {"Sc 3d": 27, "Ir 5d": 27, "In 5p": 22, "In 5s": 1, "the rest": 22}, "states_at_the_fermi_level_per_eV_per_atom_of_its_element": {"Sc 3d": 0.025, "Ir 5d": 0.019, "In 5s": 0.002, "In 5p": 0.061}}, "ground_state": {"method": "r²SCAN", "program": "our DFT code", "energy_above_hull_meV_per_atom": 0, "magnetic_order": "none"}, "notes_on_the_results": {"notes": ["Within 1.5 eV of the Fermi level the density of states, per eV and atom and averaged over about 0.1 eV, is highest (0.84) at +0.55 eV. Within 1.5 eV of the Fermi level it is lowest (0.015) at +0.05 eV.", "The remaining notes are on the crystal's structure and ground state.", "The ground state's bands, in r²SCAN, touch or overlap only slightly, and that functional can close a real gap."]}, "run_times": {"this_property": ["Our DFT code, r²SCAN single point with density of states (8 atoms, 9×9×9 k-mesh, 17×17×17 k-mesh for the density of states): 26 s on 16 vCPUs (AMD EPYC)."]}}